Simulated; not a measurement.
{"formula": "Ba3Cr2SbO9", "space_group": "Ama2", "property": "phonon spectrum", "method": {"name": "harmonic phonons by finite displacements in r²SCAN+U", "program": "Our DFT code for the forces and phonopy 4.13 for the interpolation, with our own scripts for the force constants and sums", "known_error": "In our tests of r²SCAN, 11 of 136 crystals with a measured structure had an imaginary mode, and in 7 crystals whose lowest mode was at 20i to 73i cm⁻¹, VASP's lay within 9 cm⁻¹ of it."}, "notes": ["The force constants are from frozen waves at 6 distinct wavevectors, on a superlattice that is at least 11 Å across.", "The zone's boundary is listed only where a wave doubles the cell.", "The dispersion's lines are in the reciprocal axes of the conventional cell, and run from Γ up to the wave that doubles the primitive cell. A point with * is interpolated, which is least sure for the lowest branches, and can make a real mode imaginary. Without the LO–TO splitting, its longitudinal modes may be too low at ζ = 0, and any interpolated point is less sure.", "A negative frequency is an imaginary one.", "Wavevectors q are in the reciprocal axes of the conventional cell. After ≡ comes the shortest equivalent one.", "The values leave out spin–orbit coupling.", "The remaining notes are on the crystal's structure and ground state.", "The crystal's structure is within 0.1 Å of space group P6_3/mmc.", "In our tests on oxides, the gap in r²SCAN with a U missed measured ones by 0.5 eV on average, and was about as often too wide as too narrow.", "r²SCAN+U can choose the wrong magnetic order, or give one to a crystal that really has none.", "With a U, an order of the d orbitals can distort a crystal far more than it really does."], "caution": "Some of these results are doubtful; see the notes after them.", "structure": {"cell": {"a": 14.053, "b": 9.942, "c": 5.72}, "sites": [["Ba", "4b", 0.25, 0.0016, 0], ["Ba", "8c", 0.0959, 0.1669, 0.4965], ["Cr", "8c", 0.1588, 0.3344, 0.999], ["Sb", "4a", 0, 0, 0.9971], ["O", "4b", 0.25, 0.2602, 0.2181], ["O", "4b", 0.25, 0.2628, 0.7838], ["O", "4b", 0.25, 0.4808, 0.9973], ["O", "8c", 0.0804, 0.4174, 0.2478], ["O", "8c", 0.081, 0.1635, 0.9962], ["O", "8c", 0.0811, 0.4182, 0.7425]], "relaxed_in": "r²SCAN+U (U = 1 eV on Cr)", "starting_structure": "a guess, made by putting other elements into another crystal's structure, and relaxing or resizing it with learned potentials"}, "values": {"has_imaginary_modes": true, "most_imaginary_frequency_cm-1": -160, "most_imaginary_at": "q = (0, 1/2, 1/2)", "highest_frequency_cm-1": 762, "optical_frequencies_at_gamma_cm-1": [68, 68, 70, 73, 88, 92, 94, 97, 98, 100, 105, 108, 119, 120, 128, 133, 137, 138, 140, 146, 146, 147, 147, 150, 150, 161, 185, 185, 186, 196, 200, 201, 203, 236, 254, 265, 267, 268, 271, 272, 273, 274, 276, 281, 281, 292, 304, 308, 311, 319, 326, 327, 352, 357, 357, 360, 363, 370, 375, 377, 380, 381, 384, 416, 417, 432, 433, 452, 457, 468, 468, 501, 503, 515, 516, 520, 521, 580, 591, 595, 602, 603, 618, 631, 636, 755, 762], "frequencies_at_zone_boundary_cm-1": {"q = (0, 1/2, 1/2)": [-160, 77, 78, 79, 81, 90, 93, 98, 102, 103, 104, 104, 105, 105, 110, 112, 115, 129, 131, 144, 150, 151, 153, 154, 157, 158, 184, 187, 198, 202, 204, 220, 223, 223, 225, 227, 233, 236, 252, 256, 256, 269, 269, 271, 276, 279, 287, 291, 296, 303, 309, 312, 323, 330, 333, 334, 339, 341, 347, 360, 368, 385, 386, 388, 401, 420, 430, 439, 444, 455, 456, 466, 468, 484, 495, 522, 523, 549, 551, 565, 578, 582, 585, 592, 593, 596, 601, 624, 743, 747], "q = (1/2, 1/2, 1/2)": [-160, 77, 79, 79, 80, 90, 92, 100, 102, 102, 103, 104, 104, 108, 111, 113, 113, 125, 128, 148, 148, 149, 152, 153, 154, 179, 180, 189, 190, 197, 213, 213, 216, 221, 236, 236, 238, 239, 249, 249, 254, 255, 266, 273, 280, 283, 283, 297, 299, 301, 308, 321, 324, 325, 331, 333, 334, 336, 343, 360, 378, 383, 388, 392, 401, 419, 430, 432, 445, 451, 463, 466, 469, 494, 507, 509, 523, 532, 551, 560, 581, 583, 591, 591, 596, 597, 610, 613, 744, 745], "q = (1/2, 0, 0)": [39, 39, 40, 40, 70, 70, 85, 85, 90, 90, 95, 95, 109, 109, 112, 112, 118, 118, 138, 138, 140, 140, 145, 145, 148, 148, 151, 151, 152, 152, 186, 186, 200, 200, 219, 219, 249, 249, 262, 262, 268, 268, 269, 269, 278, 278, 281, 281, 298, 298, 312, 312, 316, 316, 343, 343, 352, 352, 366, 366, 374, 374, 380, 380, 382, 382, 415, 415, 433, 433, 455, 455, 468, 468, 501, 501, 519, 519, 520, 520, 590, 590, 599, 599, 608, 608, 633, 633, 759, 759], "q = (0, 0, 1) ≡ (0, 1, 0)": [76, 78, 78, 78, 88, 92, 100, 101, 103, 104, 104, 105, 105, 108, 109, 114, 123, 129, 144, 150, 151, 152, 154, 158, 160, 180, 186, 188, 197, 201, 203, 218, 221, 223, 225, 225, 231, 234, 250, 254, 257, 264, 272, 280, 280, 288, 289, 300, 304, 311, 315, 319, 322, 331, 333, 334, 341, 344, 353, 365, 371, 374, 388, 394, 417, 421, 432, 433, 437, 441, 448, 459, 489, 492, 506, 519, 522, 547, 555, 558, 578, 584, 586, 590, 596, 597, 602, 624, 742, 746], "q = (1/2, 0, 1) ≡ (1/2, 1, 0)": [76, 76, 79, 79, 90, 90, 101, 101, 103, 103, 103, 103, 108, 108, 112, 112, 123, 123, 147, 147, 150, 150, 154, 154, 180, 180, 182, 182, 197, 197, 209, 209, 218, 218, 235, 235, 238, 238, 248, 248, 252, 252, 276, 276, 283, 283, 298, 298, 306, 306, 324, 324, 326, 326, 333, 333, 337, 337, 355, 355, 381, 381, 392, 392, 418, 418, 432, 432, 435, 435, 458, 458, 490, 490, 510, 510, 535, 535, 552, 552, 583, 583, 591, 591, 599, 599, 611, 611, 744, 744]}, "dispersion_cm-1": {"(ζ, 0, 0)": {"ζ = 0": [0, 0, 0, 68, 68, 70, 73, 88, 91, 94, 97, 98, 100, 105, 108, 119, 120, 128, 133, 137, 138, 140, 146, 146, 147, 147, 150, 150, 161, 185, 185, 186, 196, 200, 201, 203, 236, 254, 265, 267, 268, 271, 272, 273, 274, 276, 281, 281, 292, 304, 308, 311, 319, 326, 327, 352, 357, 357, 360, 363, 370, 375, 377, 380, 381, 384, 416, 417, 432, 433, 452, 457, 468, 468, 501, 503, 515, 516, 520, 521, 580, 591, 595, 602, 603, 618, 631, 636, 755, 762], "ζ = 1/4*": [20, 20, 39, 56, 57, 79, 81, 85, 92, 93, 94, 97, 100, 108, 111, 118, 120, 123, 136, 138, 138, 142, 143, 143, 148, 148, 152, 152, 156, 163, 186, 186, 199, 201, 208, 222, 231, 257, 265, 266, 267, 268, 270, 270, 276, 278, 281, 281, 292, 307, 307, 309, 318, 323, 332, 350, 355, 355, 363, 365, 372, 375, 378, 381, 381, 383, 415, 416, 432, 433, 453, 457, 468, 468, 501, 502, 517, 517, 520, 520, 583, 592, 597, 601, 603, 615, 632, 635, 756, 761], "ζ = 1/2": [39, 39, 40, 40, 70, 70, 85, 85, 90, 90, 95, 95, 109, 109, 112, 112, 118, 118, 138, 138, 140, 140, 145, 145, 148, 148, 151, 151, 152, 152, 186, 186, 200, 200, 219, 219, 249, 249, 262, 262, 268, 268, 269, 269, 278, 278, 281, 281, 298, 298, 312, 312, 316, 316, 343, 343, 352, 352, 366, 366, 374, 374, 380, 380, 382, 382, 415, 415, 433, 433, 455, 455, 468, 468, 501, 501, 519, 519, 520, 520, 590, 590, 599, 599, 608, 608, 633, 633, 759, 759]}, "(0, ζ, 0)": {"ζ = 0": [0, 0, 0, 68, 68, 70, 73, 88, 91, 94, 97, 98, 100, 105, 108, 119, 120, 128, 133, 137, 138, 140, 146, 146, 147, 147, 150, 150, 161, 185, 185, 186, 196, 200, 201, 203, 236, 254, 265, 267, 268, 271, 272, 273, 274, 276, 281, 281, 292, 304, 308, 311, 319, 326, 327, 352, 357, 357, 360, 363, 370, 375, 377, 380, 381, 384, 416, 417, 432, 433, 452, 457, 468, 468, 501, 503, 515, 516, 520, 521, 580, 591, 595, 602, 603, 618, 631, 636, 755, 762], "ζ = 1/2*": [52, 53, 78, 79, 82, 83, 87, 89, 96, 98, 98, 106, 107, 108, 109, 114, 117, 130, 136, 139, 144, 149, 152, 157, 160, 163, 165, 168, 181, 182, 187, 188, 199, 215, 220, 222, 246, 247, 253, 261, 265, 268, 272, 276, 277, 284, 286, 286, 301, 303, 307, 317, 326, 326, 330, 330, 347, 352, 360, 362, 367, 375, 379, 394, 397, 412, 421, 430, 432, 434, 450, 460, 485, 488, 500, 508, 517, 523, 531, 539, 579, 590, 590, 603, 606, 609, 617, 625, 748, 755], "ζ = 1": [76, 78, 78, 78, 88, 92, 100, 101, 103, 104, 104, 105, 105, 108, 109, 114, 123, 129, 144, 150, 151, 152, 154, 158, 160, 180, 186, 188, 197, 201, 203, 218, 221, 223, 225, 225, 231, 234, 250, 254, 257, 264, 272, 280, 280, 288, 289, 300, 304, 311, 315, 319, 322, 331, 333, 334, 341, 344, 353, 365, 371, 374, 388, 394, 417, 421, 432, 433, 437, 441, 448, 459, 489, 492, 506, 519, 522, 547, 555, 558, 578, 584, 586, 590, 596, 597, 602, 624, 742, 746]}, "(0, 0, ζ)": {"ζ = 0": [0, 0, 0, 68, 68, 70, 73, 88, 91, 94, 97, 98, 100, 105, 108, 119, 120, 128, 133, 137, 138, 140, 146, 146, 147, 147, 150, 150, 161, 185, 185, 186, 196, 200, 201, 203, 236, 254, 265, 267, 268, 271, 272, 273, 274, 276, 281, 281, 292, 304, 308, 311, 319, 326, 327, 352, 357, 357, 360, 363, 370, 375, 377, 380, 381, 384, 416, 417, 432, 433, 452, 457, 468, 468, 501, 503, 515, 516, 520, 521, 580, 591, 595, 602, 603, 618, 631, 636, 755, 762], "ζ = 1/2*": [62, 70, 74, 80, 81, 86, 94, 96, 97, 98, 104, 106, 107, 108, 110, 115, 122, 129, 135, 142, 151, 154, 160, 169, 170, 172, 174, 180, 188, 190, 193, 199, 210, 213, 227, 237, 246, 248, 254, 254, 261, 264, 266, 269, 273, 286, 298, 298, 300, 302, 312, 312, 317, 326, 327, 332, 339, 342, 347, 350, 367, 371, 373, 382, 403, 408, 434, 440, 449, 449, 453, 462, 484, 491, 492, 524, 528, 537, 550, 550, 578, 579, 588, 589, 594, 607, 614, 618, 743, 747], "ζ = 1": [76, 78, 78, 78, 88, 92, 100, 101, 103, 104, 104, 105, 105, 108, 109, 114, 123, 129, 144, 150, 151, 152, 154, 158, 160, 180, 186, 188, 197, 201, 203, 218, 221, 223, 225, 225, 231, 234, 250, 254, 257, 264, 272, 280, 280, 288, 289, 300, 304, 311, 315, 319, 322, 331, 333, 334, 341, 344, 353, 365, 371, 374, 388, 394, 417, 421, 432, 433, 437, 441, 448, 459, 489, 492, 506, 519, 522, 547, 555, 558, 578, 584, 586, 590, 596, 597, 602, 624, 742, 746]}}, "density_of_states": {"bin_width_cm-1": 40, "percent_of_modes": [0, 4, 14, 9, 7, 6, 10, 8, 8, 6, 5, 4, 4, 4, 5, 4, 0, 0, 2, 0], "percent_imaginary": 0.4}, "mean_frequency_cm-1": null, "zero_point_energy_meV_per_atom": null, "vibrational_entropy_J_per_K_mol_atoms": null, "isochoric_heat_capacity_J_per_K_mol_atoms": null}, "ground_state": {"method": "r²SCAN+U", "program": "our DFT code", "energy_above_hull_meV_per_atom": 7, "magnetic_order": "ferromagnetic"}, "notes_on_the_results": {"notes": ["With so small a gap the electrons are smeared by 0.15 eV, as a metal's are, which can put some of them across it.", "The band gap in r²SCAN+U is too small for Born charges, so the LO–TO splitting is left out near Γ, and the top of each band of modes may be too low. So may the highest frequency, and any gap between the bands may be too wide or not be real.", "There are imaginary modes at 2 of the 6 wavevectors that were calculated. The lowest calculated mode is 160i cm⁻¹ at q = (0, 1/2, 1/2). It has 83% of its kinetic energy on O and 16% on Cr. O moves furthest. So the crystal would distort at 0 K, unless zero-point motion prevents it. Heat can make such a structure stable, which harmonic phonons can't show.", "The sums over the modes don't count as values, since they need every mode to be real. With every imaginary mode, which is 0.4% of all, taken as a real one of the same size, the sums over the zone give a mean frequency of 305 cm⁻¹, a zero-point energy of 56.7 meV per atom, and at 298 K an entropy of 22.6 and a heat capacity of 20.3 J/(K·mol of atoms). The lowest gap in the spectrum runs from 636 to 741 cm⁻¹.", "The forces are those of its calculated ferromagnetic order at 0 K.", "Its d or f orbitals are ordered, and how its modes split depends on which of their states the search found.", "The remaining notes are on the crystal's structure and ground state.", "The crystal's relaxation began in space group P6_3/mmc with 30 atoms in the primitive cell, and didn't keep that symmetry."]}, "run_times": {"this_property": ["Our DFT code, r²SCAN+U single point, 216 runs (spin-polarised): from 53 s (30 atoms, 128 k-points) to 12 min (60 atoms, 64 k-points) on 16 vCPUs, summing to 14 h.", "phonopy, phonon spectrum and thermal properties from given force constants (30 atoms): 4 s on 4 vCPUs (Intel Xeon).", "phonopy, phonon density of states from given force constants (30 atoms): 2 s on 4 vCPUs (Intel Xeon).", "phonopy, phonon dispersion from given force constants (30 atoms): 2 s on 4 vCPUs (Intel Xeon).", "Together these used 216 vCPU-hours."]}}